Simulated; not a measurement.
{"formula": "Sc4Ru3Ge", "space_group": "R-3m", "property": "orbital make-up of the electronic states", "method": {"name": "r²SCAN, with Löwdin's projections of the states", "program": "our DFT code", "known_error": "In our tests on 61 crystals, our DFT code and VASP agreed within 0.05 eV on a centre and 1 point on a share nine times in ten, but another choice of orbitals often changes a share by 10 to 60% of itself, and typically moves a centre by 0.1 eV, or by 0.3 for an early metal's d and 0.7 for a metal's p."}, "notes": ["Our DFT code projects the states on free atoms' orbitals, made orthogonal by Löwdin's method, and our own script averages over energy, so counts and shares are approximate.", "A shell's centre is the mean energy of the middle 80% of its filled states, over all its element's atoms, and its marks are the means around their 10% and 90% points. Its count includes its share of the bonds, so a formally empty shell has one too.", "Energies are from the Fermi level, and states are counted down to −12 eV, or −17 for Sc 3d, Ge 4s and Ge 4p. A shell may have gaps between its marks, so its centre is a mean and needn't be a level. Weight in a distant band can pull a mark far out, and the centre too.", "Densities of states are of both spins, and are converged to about 5%, except beside narrow peaks and in dips. Those at the Fermi level are averaged over about 0.1 eV, so beside a steep edge they take in its tail.", "The rest of the states lies in shells that aren't named, such as most elements' outer s, or in no orbital, as between the atoms. Most metals' empty p shells aren't projected on, so their neighbours' counts and shares take in part of that weight.", "The d shell of Sc is wide enough to take in part of the neighbours' states, so its weight in the filled states and at the Fermi level can be too high."], "structure": {"cell": {"a": 4.543, "c": 22.475}, "sites": [["Sc", "6c", 0, 0, 0.1206], ["Sc", "6c", 0, 0, 0.3721], ["Ru", "3a", 0, 0, 0], ["Ru", "6c", 0, 0, 0.2486], ["Ge", "3b", 0, 0, 0.5]], "relaxed_in": "r²SCAN", "starting_structure": "a calculated one from the Alexandria database"}, "values": {"filled_shells": {"Sc 3d": {"electrons_per_atom": 1.8, "centre_eV": -2.09, "lower_mark_eV": -3.9, "upper_mark_eV": -0.5}, "Ru 4d": {"electrons_per_atom": 7.5, "centre_eV": -2.03, "lower_mark_eV": -3.3, "upper_mark_eV": -1.0}, "Ge 4s": {"electrons_per_atom": 1.4, "centre_eV": -9.08, "lower_mark_eV": -9.5, "upper_mark_eV": -5.7}, "Ge 4p": {"electrons_per_atom": 3.2, "centre_eV": -2.98, "lower_mark_eV": -4.5, "upper_mark_eV": -0.9}}, "states_at_the_fermi_level_per_eV_per_atom": 0.44, "mean_states_per_eV_per_atom_in_ranges_from_the_fermi_level": {"−1.5 to 0 eV": 0.88, "−0.3 to 0 eV": 0.55, "0 to 0.3 eV": 0.37, "0 to 1.5 eV": 0.46}, "shares_at_the_fermi_level_percent": {"Sc 3d": 49, "Ru 4d": 26, "Ge 4p": 5, "Ge 4s": 1, "the rest": 19}, "states_at_the_fermi_level_per_eV_per_atom_of_its_element": {"Sc 3d": 0.43, "Ru 4d": 0.3, "Ge 4s": 0.029, "Ge 4p": 0.19}}, "ground_state": {"method": "r²SCAN", "program": "our DFT code", "energy_above_hull_meV_per_atom": 16, "magnetic_order": "none"}, "notes_on_the_results": {"notes": ["Within 1.5 eV of the Fermi level the density of states, per eV and atom and averaged over about 0.1 eV, is highest (1.72) at −1.25 eV. Within 1.5 eV of the Fermi level it is lowest (0.29) at +0.70 eV."]}, "run_times": {"this_property": ["Our DFT code, r²SCAN single point with density of states (8 atoms, 9×9×9 k-mesh, 17×17×17 k-mesh for the density of states): 24 s on 16 vCPUs (AMD EPYC)."]}}